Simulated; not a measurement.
{"formula": "Nb2SiTe4", "space_group": "P-1", "property": "relaxed structure and formation energy", "method": {"name": "r²SCAN+rVV10", "program": "dft", "known_error": "On layered crystals in our tests, it missed measured formation enthalpies by 0.08 eV per atom and volumes by 1.9% on average. Its competing phases and elements may have used any of our builds. Put on one zero, their energies agreed within 0.13 meV per atom in nine of ten, but about one magnetic run in fifty ended in another state."}, "notes": ["A learned potential took the relaxation's first steps, and DFT finished it. No distortion of lower symmetry was looked for, except any that an order of spins or orbitals brings, so the crystal may be unstable against one.", "The values with spin–orbit coupling rest on a further run, with no atom moved. All the others leave it out.", "The hull is built from a list of measured and predicted phases of these elements, in the same method. Most of those were relaxed by a learned potential and then loosely by DFT, which in a few left the potential's cell as it was.", "In our tests the cohesive energies of 22 transition metals missed by 0.4 eV per atom on average, and a compound carries its elements' errors in proportion.", "A label such as Nb1 counts that element's sites, in the structure's order.", "The formation energy is relative to bcc Nb, diamond Si and trigonal Te."], "caution": "Some of these results are doubtful; see the notes after them.", "values": {"formation_energy_eV_per_atom": -0.568, "energy_above_hull_meV_per_atom": 0, "cohesive_energy_eV_per_atom": 4.62, "band_gap_eV": 0.18, "gap_is_direct": false, "least_direct_gap_eV": 0.45, "density_g_per_cm3": 6.65, "volume_Å3_per_atom": 25.85, "magnetic_order": "none", "formation_energy_with_spin_orbit_eV_per_atom": -0.56, "band_gap_with_spin_orbit_eV": 0.17, "least_direct_gap_with_spin_orbit_eV": 0.43, "dimensions_of_bonding": 2, "is_polar": false, "nearest_neighbours_Å": {"Si–Te": 2.71, "Nb–Si": 2.76}, "neighbours": {"Nb1 and Nb2": "2 Si at 2.76 to 2.83 Å, 6 Te at 2.84 to 2.95 Å and 3 Nb (1 at 2.89 and 2 at 3.47 Å) [NbTe₆ trigonal prism]", "Si1 and Si2": "4 Te at 2.71 to 2.72 Å and 4 Nb at 2.76 to 2.83 Å", "Te1, Te2, Te3 and Te4": "1 Si at 2.71 to 2.72 Å and 3 Nb at 2.84 to 2.95 Å"}, "lowest_mixture_of_other_formulas": [{"formula": "Nb3SiTe6", "space_group": "Pnma", "share_of_atoms": 0.899, "formation_energy_eV_per_atom": -0.563, "structure_is_from": "the Materials Project"}, {"formula": "Si2Te3", "space_group": "P1", "share_of_atoms": 0.053, "formation_energy_eV_per_atom": -0.097, "structure_is_from": "our own calculations"}, {"formula": "NbSi2", "space_group": "P6_422", "share_of_atoms": 0.048, "formation_energy_eV_per_atom": -0.562, "structure_is_from": "the Materials Project"}], "energy_above_that_mixture_meV_per_atom": -29}, "measured": ["Measured on Nb2SiTe4 (monoclinic layered, P21/c): band gap 0.39 eV (77 K, scanning tunnelling spectroscopy).", "Measured on Nb2SiTe4 (monoclinic layered, P21/c): band gap 0.3 eV (single crystal, 77 K, ARPES)."], "structure": {"cell": {"a": 6.359, "b": 7.52, "c": 7.925, "alpha": 74.66, "beta": 89.99, "gamma": 82.35}, "sites": [["Nb", "2i", 0.1032, 1.0003, 0.3378], ["Nb", "2i", 0.3966, -0.0004, 0.838], ["Si", "1a", 0, 0, 0], ["Si", "1f", 0.5, 0, 0.5], ["Te", "2i", 0.1829, 0.2614, 0.543], ["Te", "2i", 0.2345, 0.2619, 0.0421], ["Te", "2i", 0.2653, 0.7382, 0.6733], ["Te", "2i", 0.3176, 0.7382, 0.1748]], "relaxed_in": "r²SCAN+rVV10", "before_relaxation": {"source": "a calculated one from the Materials Project", "space_group": "P-1", "cell": {"a": 6.394, "b": 7.873, "c": 8.054, "alpha": 75.43, "beta": 89.98, "gamma": 82.85}, "sites": [["Nb", "2i", 0.1033, 0.9998, 0.3362], ["Nb", "2i", 0.3965, 0.0001, 0.836], ["Si", "1a", 0, 0, 0], ["Si", "1f", 0.5, 0, 0.5], ["Te", "2i", 0.1835, 0.2484, 0.5458], ["Te", "2i", 0.241, 0.248, 0.0461], ["Te", "2i", 0.2595, 0.7517, 0.6683], ["Te", "2i", 0.3165, 0.7515, 0.1683]]}}, "notes_on_the_results": {"notes": ["With a gap as narrow as this crystal's, r²SCAN+rVV10 can put the wrong valley lowest, as it does in Ge.", "Through its 6 Te, each Nb shares a face with 1 Nb, and edges with 4 Nb and 3 Si. Through its 4 Te, each Si shares edges with 6 Nb.", "The strongest bonds, judged by their lengths, form layers, and the shortest contact between those is Te–Te at 3.90 Å.", "Another structure of this formula, one from the Materials Project in space group P2_1/c, is level with the crystal, and has nearly the same volume.", "No moments survive from a start with parallel spins.", "The band gap is indirect, from a point near k = (0.13, −0.45, 0.02) to a point near k = (−0.02, 0.06, 0.24). The least direct gap lies at the zone-boundary point k = (0, 0.5, 0). Here k is in the reciprocal axes of the conventional cell.", "Spin–orbit coupling changes the gap by at most a third, and on average narrows the direct gaps by under a third of the least one, so the bands are taken not to be inverted by it.", "In r²SCAN+rVV10, a gap as narrow as this crystal's is often half the real one, or less."]}, "run_times": {"relaxation_and_ground_state": ["The learned potential PET-MAD, first guess at the structure, which DFT may not use (14 atoms): 10 s on 4 vCPUs (AMD EPYC).", "r²SCAN+rVV10 single point, 5 runs (14 atoms): from 8 s (36 k-points, light settings) to 76 s (128 k-points) on 4 vCPUs, summing to 2.2 min.", "r²SCAN+rVV10 relaxation (14 atoms, 54 k-points, 8 steps): 35 s on 4 vCPUs (AMD EPYC).", "r²SCAN+rVV10 relaxation (14 atoms, 120 k-points, 2 steps): 12 s on 16 vCPUs (AMD EPYC).", "r²SCAN+rVV10 single point with band energies, 2 runs (14 atoms, 72 k-points): 14 s (bands at 226 k-points) and 14 s (bands at 39 k-points) on 16 vCPUs (AMD EPYC).", "r²SCAN+rVV10 single point with band energies (14 atoms, 72 k-points, bands at 45 k-points): 27 s on 4 vCPUs (Intel Xeon 6975P-C).", "r²SCAN+rVV10+SOC single point with band energies, 2 runs (14 atoms, 36 k-points): 22 s (bands at 16 k-points) and 45 s (with a search for the band edges over many further k-points) on 16 vCPUs (AMD EPYC).", "Together these used 42 vCPU-minutes."]}}